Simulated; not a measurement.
{"formula": "Ba4AlGe3", "space_group": "Pmm2", "property": "magnetic ground state among collinear orders", "method": {"name": "r²SCAN", "program": "dft", "known_error": "On metals with no moment on V to Ni or in an f shell in our tests, it told rightly whether a magnet has a net moment or is an antiferromagnet in 4 of 7, gave moments to 7 of 18 that have no magnetic order, and made weak magnets' moments several times too large. Its competing phases and elements may have used any of our builds. Put on one zero, their energies agreed within 0.13 meV per atom in nine of ten, but about one magnetic run in fifty ended in another state."}, "notes": ["The moments are spins alone, and a site's is that within a sphere whose radius is about 0.4 of its atom's shortest bond.", "A label such as Ba2 counts that element's sites, in the structure's order."], "caution": "Some of these results are doubtful; see the notes after them.", "values": {"magnetic_order": "ferromagnetic", "kind_of_order_is_decided_in_this_method": false, "net_moment_μB_per_formula_unit": 0.74, "magnetisation_T": 0.031, "site_moments_μB": {"Ba2": 0.06, "Ba4": 0.1, "Al": 0.09}, "spin_polarisation_at_fermi_level_percent": -28, "list_of_orders": [{"order": "parallel spins", "energy_meV_per_magnetic_atom": 0}, {"order": "no moments", "energy_meV_per_magnetic_atom": 8.5}]}, "structure": {"cell": {"a": 4.347, "b": 5.09, "c": 12.365}, "sites": [["Ba", "1a", 0, 0, 0], ["Ba", "1b", 0, 0.5, 0.4833], ["Ba", "1c", 0.5, 0, 0.2649], ["Ba", "1d", 0.5, 0.5, 0.7707], ["Al", "1a", 0, 0, 0.6827], ["Ge", "1b", 0, 0.5, 0.1942], ["Ge", "1c", 0.5, 0, 0.5625], ["Ge", "1d", 0.5, 0.5, 0.0699]], "relaxed_in": "r²SCAN", "starting_structure": "a calculated one from the Alexandria database"}, "ground_state": {"method": "r²SCAN", "program": "dft", "energy_above_hull_meV_per_atom": 33}, "notes_on_the_results": {"notes": ["By their coarse meshes of k-points, the list's energies can be several meV off.", "The polarisation is averaged over about 0.1 eV, and is negative since it favours the minority spin.", "The magnetic order is undecided, since no order with opposed spins was tried. The values are for parallel spins. DFT often gives a metal weak moments that the real one lacks, so this one's may not be real.", "This is the lowest state found from two collinear starts. The list's distances and energies, per magnetic atom, are from rougher runs with fewer k-points, on the structure relaxed from parallel spins. With the two compared states relaxed and with the full k-points, the best other state lies 7.5 meV per magnetic atom higher. The atoms that count as magnetic here are half of the Ba and all of the Al."]}}